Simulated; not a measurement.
{"formula": "Na3Ca2RuO6", "space_group": "C2/m", "property": "Mössbauer parameters", "of": {"nucleus": "99Ru"}, "method": {"name": "r²SCAN", "program": "dft", "known_error": "In our tests its isomer shifts missed 11 measured ones by 0.06 mm/s on average, of a range of 1.9."}, "notes": ["The parameters are for atoms at rest. Velocities are for the γ ray of 89.4 keV. The coupling is eQVzz, for the excited level's tabulated quadrupole moment Q of +231 mb (Stone, IAEA, INDC(NDS)-0833, 2021).", "The hyperfine field rests on the calculated magnetic order, leaves out its orbital and dipolar parts, which can be as large, and isn't given as a value. In our tests on two oxides, with parallel spins, it was 0.9 and 2.9 times the measured one.", "The isomer shift is against Ru metal, from the density at the nucleus by a straight line that is fitted to the measured shifts of 11 sites. Four of those are complex ions, which we calculated in salts of our own choice. We haven't compared this nucleus's calculated couplings with measured ones.", "The gradients are those of the magnetic state, whose order, uneven filling of the orbitals or slight distortion can give a site a gradient or an asymmetry that the structure's symmetry forbids.", "The gradient at Ru depends on how its open d shell is filled, which spin–orbit coupling, left out here, can change. In our tests on four salts of Fe with nearly degenerate d orbitals, the splittings were mostly 1.6 to 3 times too large.", "The remaining notes are on the crystal's structure and ground state.", "r²SCAN can choose the wrong magnetic order, or give one to a crystal that really has none."], "caution": "The crystal's structure or ground state is in some doubt; see the notes after the results.", "structure": {"cell": {"a": 5.664, "b": 9.817, "c": 5.734, "beta": 109.45}, "sites": [["Na", "2a", 0, 0, 0], ["Na", "4g", 0, 0.3407, 0], ["Ca", "4h", 0, 0.1672, 0.5], ["Ru", "2d", 0, 0.5, 0.5], ["O", "4i", 0.279, 0, 0.7058], ["O", "8j", 0.2156, 0.3551, 0.7132]], "relaxed_in": "r²SCAN", "starting_structure": "a calculated one from the Alexandria database"}, "values": {"sites": {"Ru": {"isomer_shift_mm_per_s": -0.01, "quadrupole_coupling_mm_per_s": -0.14, "Vzz_1e21_V_per_m2": -1.84, "asymmetry": 0.24, "Vzz_axis": "towards a neighbouring O", "contact_hyperfine_field_T": null}}}, "ground_state": {"method": "r²SCAN", "program": "dft", "energy_above_hull_meV_per_atom": 0, "magnetic_order": "antiferromagnetic"}, "notes_on_the_results": {"notes": ["At Ru the calculation gives a contact hyperfine field of size 50.0 T.", "By Löwdin's projections, Ru's d orbitals hold 5.97 electrons, and dxy + dx²−y² − (dxz + dyz)/2 − dz² is 0.00, with z along the axis of Vzz. These counts move charge from anions to cations, so they compare only between sites with like neighbours, and to about 0.03 electron. A positive imbalance makes Vzz more positive, but uneven p orbitals, which aren't counted, often outweigh it.", "The remaining notes are on the crystal's structure and ground state.", "Without a U, the gap in r²SCAN of a compound with moments on an open d shell can be several times too narrow.", "The ground state leaves out spin–orbit coupling, which is strong on Ru, and can change or remove the moments, and with them the order and any gap."]}, "run_times": {"this_property": ["r²SCAN single point with electric field gradients (24 atoms, 147 k-points, spin-polarised): 23 s on 16 vCPUs (AMD EPYC).", "r²SCAN single point (24 atoms, 147 k-points, spin-polarised): 55 s on 16 vCPUs (Intel Xeon).", "Together these used 21 vCPU-minutes."]}}